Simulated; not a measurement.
{"formula": "InSiTe", "space_group": "R-3m", "property": "point defect", "of": {"defect": "I on Te's site"}, "method": {"name": "r²SCAN+rVV10 supercell at one k-point, searched from several starting structures in PBEsol, corrected for its size, and set against HSE06's band edges", "program": "VASP 6.6.1, with our DFT code for the band edges and the permittivity, and pydefect 0.10.1 for the correction"}, "notes": ["Charges from +1 to −1 were calculated, in a supercell of 48 atoms whose images lie 10.9 Å apart. There, at one mean-value k-point, away from Γ, VASP relaxed twelve defect structures with PBEsol, and then, with r²SCAN+rVV10, the best at each charge that the defect held. A relaxation stops, often at its first step in the second functional, once it is predicted to gain under 4 meV more in the first or 8 meV in the second, and that gain is counted. One that runs out of steps may have up to 50 meV left. The size correction (after Kumagai and Oba) uses a static permittivity of 9.0 to 12.2 by axis.", "Only the nearest neighbours are listed, so longer bonds may be left out.", "The remaining notes are on the crystal's structure and ground state.", "Without spin–orbit coupling, a narrow gap in r²SCAN+rVV10 of a compound of Sb, Te, Hg or Tl can be too wide as well as too narrow.", "With spin–orbit coupling a gap in r²SCAN+rVV10 is usually too narrow, so it needn't be nearer the real one than the gap without."], "caution": "Some of these results are doubtful; see the notes after them.", "structure": {"cell": {"a": 4.104, "c": 36.788}, "sites": [["In", "6c", 0, 0, 0.2463], ["Si", "6c", 0, 0, 0.1761], ["Te", "6c", 0, 0, 0.3799]], "relaxed_in": "r²SCAN+rVV10", "starting_structure": "a guess, made by putting other elements into a structure that a learned potential had relaxed, and scaling its cell"}, "values": {"host_band_gap_eV": 0.9, "stable_charges": [1, 0], "transition_levels": [{"charges": "+1/0", "above_valence_band_eV": 0.88, "below_conduction_band_eV": 0.02, "kind": "shallow donor"}], "formation_energy_with_fermi_level_at_valence_band_top_eV": {"+1": 0.19, "0": 1.08, "-1": 2.31}, "formation_energy_with_fermi_level_in_mid_gap_eV": 0.64, "growth_for_these_energies": {"favours_the_defect": "most", "chemical_potentials_from_elements_at_0_K_eV": {"I": -1.06, "Te": -0.87}, "in_equilibrium_with": ["the phases into which the crystal would decompose, in its place", "I₂ gas at 1000 K and 1 bar", "solid InTe (structure by analogy)", "solid In₄Te₃ from the Materials Project"]}}, "ground_state": {"method": "r²SCAN+rVV10", "program": "our DFT code", "energy_above_hull_meV_per_atom": 100, "magnetic_order": "none"}, "notes_on_the_results": {"notes": ["Aligned by the mean electrostatic potential, HSE06's valence-band top lies 0.18 eV below r²SCAN+rVV10's, and its conduction-band bottom 0.12 eV above r²SCAN+rVV10's, whose gap is 0.60 eV with the supercell's settings. These values leave out spin–orbit coupling, which narrows the ground state's gap by 0.11 eV. Unless it is said below, a deep level stays put while those edges move, so its depth changes by that edge's shift.", "The level (+1/0) is shallow: no deeper state of its electron was found by a search that began in PBEsol, and a hydrogen-like model with a calculated band mass of 0.16 free-electron masses binds it by roughly 0.018 eV. No negative state was found to be stable in the gap (though the crossing (+1/−1) lies only 0.16 eV inside the conduction band).", "At a charge of +1, it has 3 In at 2.95 Å, where Te had 3 In at 2.80 Å.", "At a charge of −1 it or the atoms near it can rearrange, but the best such structure that was found misses being stable by 0.33 eV where it comes nearest: it has 2 In at 2.89 Å, where Te had 3 In at 2.80 Å (of which 1 In is now 3.57 Å away), and lies 0.3 Å off the site, and one In atom has moved 1.0 Å away from the defect's site.", "These energies put the crystal 100 meV per atom above its competing phases of other formulas, so it is taken as level with them, which narrows the chemical potentials' range or fixes them.", "At a charge of −1 the extra electrons spread widely from each of the search's usual starting structures that settled in PBEsol, whose conduction band lies too low. So four distorted starting structures were relaxed again at a k-point where that band lies 0.31 eV higher. The lowest structure that kept those electrons localised gave no such state back at the usual k-point, with its atoms held. A DX centre isn't ruled out.", "I₂ is taken as no richer than at 1000 K and 1 bar, and all else is at 0 K. No growth is in equilibrium with so unstable a crystal. Its own atoms' chemical potentials are on average 0.10 eV higher than those that are used, and one element's may be many times that, which would shift the formation energies, but not the levels.", "The remaining notes are on the crystal's structure and ground state.", "The crystal's relaxation moved far from the starting structure."], "on_the_method": {"known_error": "Twenty donors' levels were 0.15 eV from measured ones on average, but the seven deeper than 0.1 eV were 0.4 off and the worst 1.4; formation energies were 0.5 eV off for Schottky and Frenkel pairs, nearly all in halides, and a like calculation of neutral oxygen vacancies was 0.8 eV off."}}, "run_times": {"this_property": ["Our DFT code, r²SCAN single point, 2 runs (6 atoms): 5 s (256 k-points) and 7 s (64 k-points) on 4 vCPUs (AMD EPYC).", "Our DFT code, r²SCAN single point with band energies, 2 runs (6 atoms, 128 k-points): 5 s (bands at 3 k-points) and 8 s (bands at 89 k-points) on 4 vCPUs (AMD EPYC).", "Our DFT code, HSE06 single point with band energies (6 atoms, 100 k-points, bands at 1 k-point): 41 s on 16 vCPUs (AMD EPYC).", "Our DFT code, r²SCAN single point with band energies (6 atoms, 98 k-points, bands at 4 k-points): 6 s on 4 vCPUs (AMD EPYC).", "Our DFT code, r²SCAN DFPT Γ-point phonons, permittivity and Born charges with their ground state (6 atoms, 256 k-points, further k-points of its own for the field's response): 70 s on 16 vCPUs (AMD EPYC).", "pydefect, finite-size charge corrections, 12 runs: 2 to 4 s each on 4 vCPUs (AMD EPYC), summing to 39 s.", "Its runs, timed or not, include those on the perfect crystal, and any on an element, but not those behind its hull of competing phases."]}}